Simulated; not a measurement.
{"formula": "CaMgTi2O6", "space_group": "R3", "property": "Raman spectrum", "method": {"name": "harmonic modes at Γ, from force constants, Born charges and Raman tensors by perturbation theory in r²SCAN, with Placzek's formula for a powder's areas at 532 nm and 300 K, off resonance", "program": "The DFT code, with our own scripts for the modes, their symmetries and their areas", "known_error": "In our tests on 40 insulators, half of 110 measured Raman lines were met within 1.4%, and nine in ten within 7%; the line of largest area was the one that is measured strongest in 8 of 10 crystals (whose spectra we took from memory), and no efficiency was set against a measured one."}, "notes": ["Strongest means of largest area. Widths aren't calculated, and a narrow line may stand taller.", "Only a few kinds of bond are examined in naming a mode's motion, so it may also stretch others.", "Stability away from Γ wasn't calculated.", "The remaining notes are on the crystal's structure and ground state.", "In a wide-gap oxide of Ti, V, Nb, Ta, Mo or W, the gap in r²SCAN is typically 0 to 15% below the measured edge of absorption, by our tests."], "caution": "Some of these results are doubtful; see the notes after them.", "structure": {"cell": {"a": 5.182, "c": 14.279}, "sites": [["Ca", "3a", 0, 0, 0], ["Mg", "3a", 0, 0, 0.2767], ["Ti", "3a", 0, 0, 0.487], ["Ti", "3a", 0, 0, 0.7812], ["O", "9b", 0.0156, 0.4181, 0.0527], ["O", "9b", 0.0248, 0.6805, 0.5417]], "relaxed_in": "r²SCAN", "starting_structure": "a calculated one, made by putting other elements into a structure from the Materials Project or the Crystallography Open Database and relaxing it with the learned potential PET-OMat"}, "values": {"lines_allowed_by_symmetry": 18, "strongest_line_cm-1": 342, "strongest_line_percent_of_area": 14, "strongest_line_efficiency_1e-9_per_cm_per_sr": 110, "total_efficiency_1e-9_per_cm_per_sr": 830, "lines": [{"frequency_cm-1": 193, "symmetry": "A", "area_percent_of_strongest": 44, "kinetic_energy_and_motion": "Ca 50%, Ti 30%"}, {"frequency_cm-1": 239, "symmetry": "E", "area_percent_of_strongest": 28, "kinetic_energy_and_motion": "Ca 47%, O 36%, Ti 16%"}, {"frequency_cm-1": 248, "symmetry": "A", "area_percent_of_strongest": 71, "kinetic_energy_and_motion": "Ti 65%, Ca 20%"}, {"frequency_cm-1": 265, "symmetry": "E", "area_percent_of_strongest": 49, "kinetic_energy_and_motion": "O 70%, Ti 16%"}, {"frequency_cm-1": 294, "symmetry": "E", "area_percent_of_strongest": 17, "kinetic_energy_and_motion": "O 58%, Ca 22%, Ti 18%"}, {"frequency_cm-1": 300, "symmetry": "A", "area_percent_of_strongest": 11, "kinetic_energy_and_motion": "Mg 68%, O 25%"}, {"frequency_cm-1": 313, "symmetry": "E", "area_percent_of_strongest": 65, "kinetic_energy_and_motion": "Mg 48%, Ti 26%, O 21%"}, {"frequency_cm-1": 342, "symmetry": "E", "area_percent_of_strongest": 100, "kinetic_energy_and_motion": "O 44%, Ti 27%, Mg 25%"}, {"frequency_cm-1": 349, "symmetry": "A", "area_percent_of_strongest": 26, "kinetic_energy_and_motion": "O 94%"}, {"frequency_cm-1": 378, "symmetry": "A", "area_percent_of_strongest": 6, "kinetic_energy_and_motion": "O 70%"}, {"frequency_cm-1": 426, "symmetry": "E", "area_percent_of_strongest": 4, "kinetic_energy_and_motion": "O 87%"}, {"frequency_cm-1": 466, "symmetry": "A", "area_percent_of_strongest": 28, "kinetic_energy_and_motion": "O 93%; stretches Ti–O"}, {"frequency_cm-1": 490, "symmetry": "E", "area_percent_of_strongest": 57, "kinetic_energy_and_motion": "O 72%, Ti 23%"}, {"frequency_cm-1": 507, "symmetry": "A", "area_percent_of_strongest": 6, "kinetic_energy_and_motion": "O 59%, Ti 38%; stretches Ti–O"}, {"frequency_cm-1": 528, "symmetry": "E", "area_percent_of_strongest": 8, "kinetic_energy_and_motion": "O 87%; stretches Ti–O"}, {"frequency_cm-1": 623, "symmetry": "E", "area_percent_of_strongest": 69, "kinetic_energy_and_motion": "O 86%; stretches Ti–O"}, {"frequency_cm-1": 675, "symmetry": "A", "area_percent_of_strongest": 87, "kinetic_energy_and_motion": "O 98%; stretches Ti–O"}, {"frequency_cm-1": 747, "symmetry": "A", "area_percent_of_strongest": 54, "kinetic_energy_and_motion": "O 95%; stretches Ti–O"}], "optical_modes_by_where_symmetry_allows_them": {"Raman and infrared": "9A + 9E"}, "mean_electronic_permittivity": 4.42}, "ground_state": {"method": "r²SCAN", "program": "dft", "energy_above_hull_meV_per_atom": 33, "magnetic_order": "none"}, "notes_on_the_results": {"notes": ["The line at 675 cm⁻¹ is 87% as strong as the strongest, so a small error could make them change places.", "For the three strongest lines, the sites with at least 15% of the kinetic energy are: O2 (31%), Mg (25%) and Ti1 (19%) in the E line at 342 cm⁻¹; O2 (77%) and O1 (21%) in the A line at 675 cm⁻¹; Ti2 (37%), Ti1 (27%) and Ca (20%) in the A line at 248 cm⁻¹. An element's sites are numbered in the structure's order.", "Polar modes are given at their transverse frequencies, with only the Raman area that is scattered within about 15 cm⁻¹ of those. Their longitudinal and oblique waves scatter at other frequencies, up to 786 cm⁻¹, and are left out of the lines, the total and the shares."]}, "run_times": {"this_property": ["r²SCAN DFPT Γ-point phonons, permittivity and Born charges with their ground state (10 atoms, 98 k-points, further k-points of its own for the field's response): 17 s on 16 vCPUs (AMD EPYC).", "r²SCAN DFPT Raman tensors and χ⁽²⁾ with their ground state (10 atoms, 3×3×3 k-mesh, 4×4×4 k-mesh for the density and further k-points of its own for the field's response): 24 s on 16 vCPUs (AMD EPYC).", "Together these used 11 vCPU-minutes."]}}